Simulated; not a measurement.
{"formula": "Mg2PtGa2", "space_group": "C2/m", "property": "relaxed structure and formation energy", "method": {"name": "r²SCAN", "program": "our DFT code", "known_error": "On alloys and other crystals with few anions or none in our tests, it missed measured formation enthalpies by 0.05 eV per atom and volumes by 1.5% on average. Its competing phases and elements may have used any of our builds. Put on one zero, their energies agreed within 0.13 meV per atom in nine of ten, but about one magnetic run in fifty ended in another state."}, "notes": ["DFT took every step of the relaxation. No distortion of lower symmetry was looked for, except any that an order of spins or orbitals brings, so the crystal may be unstable against one.", "The values with spin–orbit coupling rest on a further run, with no atom moved. All the others leave it out. In our tests on six compounds, our DFT code and VASP differed by 0.01 eV per atom on average in the coupling's effect on the formation energy.", "The hull is built from a list of measured and predicted phases of these elements, in the same method. Most of those were relaxed by a learned potential and then loosely by DFT, which in a few left the potential's cell as it was.", "In our tests the cohesive energies of 22 transition metals missed by 0.4 eV per atom on average, and a compound carries its elements' errors in proportion.", "The states at the Fermi level are averaged over about 0.1 eV.", "A label such as Mg1 counts that element's sites, in the structure's order.", "The formation energy is relative to hcp Mg, fcc Pt and α-Ga.", "Our list of phases has no other structure of this formula, so none was compared."], "values": {"formation_energy_eV_per_atom": -0.527, "energy_above_hull_meV_per_atom": 51, "cohesive_energy_eV_per_atom": 3.48, "band_gap_eV": 0.0, "states_at_fermi_level_per_eV_per_atom": 0.32, "unenhanced_sommerfeld_coefficient_mJ_per_K2_per_mol_of_atoms": 0.76, "density_g_per_cm3": 6.96, "volume_Å3_per_atom": 18.29, "magnetic_order": "none", "formation_energy_with_spin_orbit_eV_per_atom": -0.515, "band_gap_with_spin_orbit_eV": 0.0, "states_at_fermi_level_with_spin_orbit_per_eV_per_atom": 0.33, "dimensions_of_bonding": 3, "is_polar": false, "nearest_neighbours_Å": {"Pt–Ga": 2.49, "Ga–Ga": 2.51, "Mg–Ga": 2.73, "Mg–Pt": 2.77}, "neighbours": {"Mg1": "3 Pt (1 at 2.77 and 2 at 2.90 Å), 7 Ga at 2.91 to 3.16 Å and 3 Mg (1 at 3.30 and 2 at 3.45 Å)", "Mg2": "6 Ga at 2.73 to 3.09 Å, 2 Pt at 2.85 Å and 4 Mg (1 at 3.30, 2 at 3.45 and 1 at 3.47 Å)", "Pt": "4 Ga (2 at 2.49, 1 at 2.51 and 1 at 2.59 Å) and 5 Mg (1 at 2.77, 2 at 2.85 and 2 at 2.90 Å)", "Ga1": "3 Pt (2 at 2.49 and 1 at 2.59 Å), 1 Ga at 2.65 Å and 6 Mg at 3.01 to 3.16 Å", "Ga2": "1 Ga at 2.51 Å, 1 Pt at 2.51 Å and 7 Mg at 2.73 to 2.96 Å"}, "shortest_distances_of_other_pairs_Å": {"Pt–Pt": 3.92}, "lowest_mixture_of_other_formulas": [{"formula": "Mg2PtGa", "space_group": "P6_3/mmc", "share_of_atoms": 0.571, "formation_energy_eV_per_atom": -0.709, "structure_is_from": "OQMD"}, {"formula": "MgPtGa2", "space_group": "Cmcm", "share_of_atoms": 0.229, "formation_energy_eV_per_atom": -0.637, "structure_is_from": "OQMD"}, {"formula": "Mg2Ga5", "space_group": "I4/mmm", "share_of_atoms": 0.2, "formation_energy_eV_per_atom": -0.137, "structure_is_from": "the Materials Project"}], "energy_above_that_mixture_meV_per_atom": 51}, "structure": {"cell": {"a": 9.684, "b": 4.047, "c": 10.249, "beta": 114.38}, "sites": [["Mg", "4i", 0.008, 0, 0.182], ["Mg", "4i", 0.1887, 0, 0.6206], ["Pt", "4i", 0.2917, 0, 0.1762], ["Ga", "4i", 0.35, 0, 0.9514], ["Ga", "4i", 0.4625, 0, 0.6036]], "relaxed_in": "r²SCAN", "before_relaxation": {"source": "a calculated one from the Alexandria database", "space_group": "C2/m", "cell": {"a": 9.679, "b": 4.069, "c": 10.502, "beta": 114.69}, "sites": [["Mg", "4i", 0.0126, 0, 0.1839], ["Mg", "4i", 0.1859, 0, 0.6256], ["Pt", "4i", 0.2973, 0, 0.1788], ["Ga", "4i", 0.3487, 0, 0.9527], ["Ga", "4i", 0.455, 0, 0.5991]]}}, "notes_on_the_results": {"notes": ["No moments survive from a start with parallel spins."]}, "run_times": {"relaxation_and_ground_state": ["The learned potential PET-MAD, first guess at the structure, which DFT may not use (10 atoms): 16 s on 4 vCPUs (AMD EPYC).", "Our DFT code, r²SCAN single point, 4 runs (10 atoms): from 12 s (180 k-points, light settings) to 17 s (64 k-points, spin-polarised) on 4 vCPUs (AMD EPYC), summing to 55 s.", "Our DFT code, r²SCAN single point, 4 runs (10 atoms): from 9 s (180 k-points, spin-polarised, light settings) to 12 s (540 k-points) on 16 vCPUs, summing to 40 s.", "Our DFT code, r²SCAN relaxation, 4 runs (10 atoms): from 8 s (100 k-points, 6 steps) to 20 s (240 k-points, 8 steps) on 16 vCPUs (AMD EPYC), summing to 58 s.", "Our DFT code, r²SCAN single point with band energies (10 atoms, 240 k-points, bands at 333 k-points): 15 s on 16 vCPUs (AMD EPYC).", "Our DFT code, r²SCAN single point with density of states (10 atoms, 135 k-points, 1,080-point k-mesh for the density of states): 16 s on 16 vCPUs (AMD EPYC).", "Our DFT code, r²SCAN+SOC single point with density of states (10 atoms, 135 k-points, 1,080-point k-mesh for the density of states): 43 s on 16 vCPUs (AMD EPYC).", "Together these used 51 vCPU-minutes."]}}